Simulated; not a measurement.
{"formula": "Pt5GaSb", "space_group": "P4/mmm", "property": "relaxed structure and formation energy", "method": {"name": "r²SCAN", "program": "our DFT code", "known_error": "On alloys and other crystals with few anions or none in our tests, it missed measured formation enthalpies by 0.05 eV per atom and volumes by 1.5% on average. Its competing phases and elements may have used any of our builds. Put on one zero, their energies agreed within 0.13 meV per atom in nine of ten, but about one magnetic run in fifty ended in another state."}, "notes": ["A learned potential took the relaxation's first steps, and DFT finished it. No distortion of lower symmetry was looked for, except any that an order of spins or orbitals brings, so the crystal may be unstable against one.", "The values with spin–orbit coupling rest on a further run, with no atom moved. All the others leave it out. In our tests on six compounds, our DFT code and VASP differed by 0.01 eV per atom on average in the coupling's effect on the formation energy.", "The hull is built from a list of measured and predicted phases of these elements, in the same method. Most of those were relaxed by a learned potential and then loosely by DFT, which in a few left the potential's cell as it was.", "In our tests the cohesive energies of 22 transition metals missed by 0.4 eV per atom on average, and a compound carries its elements' errors in proportion.", "The states at the Fermi level are averaged over about 0.1 eV.", "A label such as Pt1 counts that element's sites, in the structure's order.", "The formation energy is relative to fcc Pt, α-Ga and rhombohedral Sb.", "Our list of phases has no other structure of this formula, so none was compared."], "structure": {"cell": {"a": 3.967, "c": 7.469}, "sites": [["Pt", "1a", 0, 0, 0], ["Pt", "4i", 0, 0.5, 0.2562], ["Ga", "1c", 0.5, 0.5, 0], ["Sb", "1b", 0, 0, 0.5]], "relaxed_in": "r²SCAN", "before_relaxation": {"source": "a calculated one from the Alexandria database", "space_group": "P4/mmm", "cell": {"a": 4.006, "c": 7.512}, "sites": [["Pt", "1a", 0, 0, 0], ["Pt", "4i", 0, 0.5, 0.2571], ["Ga", "1c", 0.5, 0.5, 0], ["Sb", "1b", 0, 0, 0.5]]}}, "values": {"formation_energy_eV_per_atom": -0.411, "energy_above_hull_meV_per_atom": 8, "cohesive_energy_eV_per_atom": 5.24, "band_gap_eV": 0.0, "states_at_fermi_level_per_eV_per_atom": 0.15, "unenhanced_sommerfeld_coefficient_mJ_per_K2_per_mol_of_atoms": 0.35, "density_g_per_cm3": 16.49, "volume_Å3_per_atom": 16.79, "magnetic_order": "none", "formation_energy_with_spin_orbit_eV_per_atom": -0.366, "band_gap_with_spin_orbit_eV": 0.0, "states_at_fermi_level_with_spin_orbit_per_eV_per_atom": 0.17, "dimensions_of_bonding": 3, "is_polar": false, "nearest_neighbours_Å": {"Pt–Sb": 2.69, "Pt–Ga": 2.76, "Pt–Pt": 2.76}, "neighbours": {"Pt1": "8 Pt at 2.76 Å and 4 Ga at 2.80 Å [cuboctahedron]", "Pt2": "2 Sb at 2.69 Å, 6 Pt (2 at 2.76 and 4 at 2.80 Å) and 2 Ga at 2.76 Å", "Ga": "12 Pt (8 at 2.76 and 4 at 2.80 Å) [cuboctahedron]", "Sb": "8 Pt at 2.69 Å [distorted cube]"}, "shortest_distances_of_other_pairs_Å": {"Ga–Ga": 3.97, "Sb–Sb": 3.97}, "lowest_mixture_of_other_formulas": [{"formula": "Pt3Ga", "space_group": "P4/mbm", "share_of_atoms": 0.571, "formation_energy_eV_per_atom": -0.48, "structure_is_from": "the Materials Project"}, {"formula": "Pt5Sb2", "space_group": "Cmcm", "share_of_atoms": 0.25, "formation_energy_eV_per_atom": -0.302, "structure_is_by_analogy": true}, {"formula": "Pt3Sb2", "space_group": "R32", "share_of_atoms": 0.179, "formation_energy_eV_per_atom": -0.387, "structure_is_from": "our own calculations"}], "energy_above_that_mixture_meV_per_atom": 8}, "notes_on_the_results": {"notes": ["The relaxed crystal is itself among the listed phases, one built by analogy with a form of Pt₅GaP.", "No lower state came from starting with parallel spins.", "Its electrons could fill whole bands, but these overlap the next by at least 1.18 eV."]}, "run_times": {"relaxation_and_ground_state": ["Our DFT code, r²SCAN single point, 5 runs (7 atoms): from 7 s (294 k-points, light settings) to 12 s (810 k-points) on 4 vCPUs (AMD EPYC), summing to 45 s.", "Our DFT code, r²SCAN relaxation (7 atoms, 384 k-points, 4 steps): 16 s on 4 vCPUs (AMD EPYC).", "Our DFT code, r²SCAN relaxation (7 atoms, 810 k-points, 4 steps): 10 s on 16 vCPUs (AMD EPYC).", "Our DFT code, r²SCAN single point with band energies (7 atoms, 384 k-points, bands at 175 k-points): 12 s on 4 vCPUs (AMD EPYC).", "Our DFT code, r²SCAN single point with density of states (7 atoms, 144 k-points, 1,152-point k-mesh for the density of states): 15 s on 4 vCPUs (AMD EPYC).", "Our DFT code, r²SCAN+SOC single point with density of states (7 atoms, 144 k-points, 1,152-point k-mesh for the density of states): 15 s on 16 vCPUs (AMD EPYC).", "Together these used 13 vCPU-minutes."]}}